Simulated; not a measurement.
{"property": "binding energies and charge levels of a defect pair", "host": "crystalline InGaZnO₄, with Ga and Zn ordered in rows", "formula": "InGaZnO4", "space_group": "P2/m", "defect": "Mg on a site of Zn next to Sn on a site of Ga", "symbol": "Mg_Zn–Sn_Ga", "method": "The defects' values and the gaps are calculated by DFT, and not measured. The main ones are the hybrid HSE06's, with PBE0's and r²SCAN's beside them where those were obtained. The program is the DFT code, a plane-wave PAW code, at 420 eV, with one mean-value k-point in each supercell. In every functional the cell is held at r²SCAN's lattice, and the host's sites and the distances between them are r²SCAN's. At each charge r²SCAN relaxed many starts in the small cell (sites, bonds made or broken, spins and random moves), and the best of those in the main cell. HSE06 then relaxed the best few at the charges that might be stable, with further starts where a carrier might settle on one atom. PBE0, whose gap is wider, relaxed HSE06's lowest states again. Charged cells have Kumagai and Oba's correction (Phys. Rev. B 89, 195205), by our own code, with the static permittivity. Band edges are the perfect crystal's in the same functional, a hybrid's from a coarse mesh plus r²SCAN's change to a fine one, and they aren't shifted to the measured gap. As a check of the size, r²SCAN's lowest structures were relaxed again in the large cell. There is no spin–orbit coupling, dispersion term or vibrational energy. Each run's spin is collinear and fixed. Open shells with no net spin were tried only on dangling bonds in a covalent crystal, or where some moments had turned over by themselves. Holes on separate anions were mostly tried only with parallel spins, so their net spin is undecided.", "known_error": "Against 60 measured levels of pairs, most of them in Si and none a deep one in an oxide, this method's HSE06 missed by 0.09 eV on average and by at most 0.42, so close levels or spins may be in the wrong order, and 14 of the 60 came out metastable or at or beyond a band's edge. Against 18 measured binding energies HSE06 missed by 0.21 eV on average and by at most 0.74, nearly always binding too strongly. Other functionals' values weren't checked against measurements. Levels in wide-gap oxides and nitrides are probably less sure, since they move with the share of exact exchange. The large cell moved about 95% of r²SCAN's levels and bindings by 0.09 eV or less, though it tends to move a layered host's further. Searching 61 defects again, with three times the random moves, found a lower state in HSE06 for 5 of them, by 0.2 to 0.5 eV, and at 7 of 183 stable charges.", "definitions": "The two parts are nearest neighbours of their kinds of site, and an interstitial lies beside its partner or on an atom beside it. A binding energy is the separate parts' energy less the pair's, so it's positive where they attract. At a fixed charge the parts share it in the cheapest way that their counted states allow, which may leave a hole (h⁺) or an electron (e⁻) to the crystal. At a given Fermi level each has its own stable charge, and electrons come and go at that level. A neutral defect is the lowest of its neutral state and its charged ones with their carriers given to the crystal, at the band's edge or self-trapped. Each charge has the lowest sites, shape and spin that were found for it, so a level may join states on unlike sites. Levels are thermodynamic. Stable charges, structures and unlabelled values are HSE06's. A level at or just beyond an edge is of a localised state, and may lie inside the real gap, above all where HSE06's is too narrow. Another functional's values are for the same charges, from its own valence band, and may lie outside its own gap. They're left out where no such state was obtained in it, or its lowest isn't counted. A state isn't counted if a carrier has over 30% of its weight spread on the far half of the atoms, so shallow, hydrogen-like levels are missing, and such a donor or acceptor shows as charged across the gap. Nor is one in which the host breaks down at an extreme charge, by joining its anions with more holes than the parts bring or by further atoms leaving their sites, though most that have a milder charge's shape do count, as do most pairs with v_O at +2. Such states weren't searched in full. A state's energy is its cell's less the perfect cell's, with its electrons exchanged at the valence band's top and no reservoir for its atoms. Its nearest atoms are in Å from its middle. An atom's moment is the spin in its share of the cell, which can be a neighbour's dangling bond's. A small v is a vacancy.", "notes_with_values_in_HSE06_unless_they_name_another_method": [], "band_gap_eV": {"HSE06": 2.98, "PBE0": 3.68, "r2SCAN": 1.78}, "binding_energies": {"at_fixed_charge": [{"reaction": "Mg_Zn(0) + Sn_Ga(+1) → Mg_Zn–Sn_Ga(+1)", "binding_eV": {"HSE06": -0.01, "PBE0": -0.01, "r2SCAN": -0.01, "r2SCAN_in_the_large_cell": -0.01}}], "by_fermi_level_in_HSE06": [{"fermi_level": "the valence band's top", "reaction": "Mg_Zn(0) + Sn_Ga(+1) → Mg_Zn–Sn_Ga(+1)", "binding_eV": {"HSE06": -0.01}}, {"fermi_level": "mid-gap", "reaction": "Mg_Zn(0) + Sn_Ga(+1) → Mg_Zn–Sn_Ga(+1)", "binding_eV": {"HSE06": -0.01}}, {"fermi_level": "the conduction band's bottom", "reaction": "Mg_Zn(0) + Sn_Ga(+1) → Mg_Zn–Sn_Ga(+1)", "binding_eV": {"HSE06": -0.01}}], "between_neutral_defects_in_HSE06": {"binding_eV": {"HSE06": -0.01}, "with_their_carriers_in_the_crystal": ["Mg_Zn–Sn_Ga(+1)", "Sn_Ga(+1)"]}}, "stable_charges_in_HSE06": [1], "charge_transition_levels": [], "parts_alone": {"Mg_Zn": {"stable_charges_in_HSE06": [0], "charge_transition_levels": []}, "Sn_Ga": {"stable_charges_in_HSE06": [1], "charge_transition_levels": []}}, "states": [{"method": "HSE06", "charge": 1, "stable_for_fermi_levels_eV": [0.0, 2.98], "net_spin_μB": 0, "structure": "One Sn lies on a 5-fold site of Ga, with 5 O at 1.96 to 2.12 Å. One Mg lies on a 5-fold site of Zn, with 5 O at 1.95 to 2.23 Å. Those two atoms are 3.39 Å apart.", "energy_eV": {"HSE06": -853.691}, "of_which_Kumagai_Oba_correction_eV": 0.198, "nearest_atoms": ["Sn -0.86 -1.46 0.02", "Mg 0.86 1.46 -0.02", "O 0.89 3.38 0.32", "O -2.54 -2.44 0.28", "O 2.54 0.50 0.31", "O -0.88 0.51 0.19", "O 0.84 -2.47 0.21", "O 0.80 1.40 -2.01", "O -0.84 -1.45 -1.99", "O -0.89 -1.48 2.14", "O 0.90 1.46 2.21"], "next_state_found": {"method": "HSE06", "higher_by_eV": {"HSE06": 0.03}, "net_spin_μB": 0, "structure": "One Mg lies on a 5-fold site of Zn, with 5 O at 1.97 to 2.26 Å. One Sn lies on a 5-fold site of Ga, with 5 O at 1.96 to 2.12 Å. Those two atoms are 3.20 Å apart."}}], "search": {"charges_tried": [-1, 0, 1], "r2SCAN_relaxations_in_the_small_cell": 147, "r2SCAN_relaxations_in_the_main_cell": 6, "HSE06_relaxations": 2}, "host_crystal": {"lattice": "relaxed in r²SCAN", "primitive_cell_Å": ["6.6339 0.0247 0.0277", "-1.6478 2.8541 0.0000", "1.6985 0.9806 8.6079"], "atoms_Å": ["Ga 1.6543 2.8578 0.0470", "In 1.6927 2.8800 5.5759", "Ga 0.0327 1.9216 2.4968", "O 1.6350 2.8467 2.2002", "O 0.0520 1.9327 0.3436", "O 6.6606 1.9428 4.4664", "O 5.0066 0.9878 6.7130", "Zn 1.6929 0.9774 8.5639", "In 5.0097 2.8923 5.5897", "Zn 3.3403 1.9285 2.5878", "O 5.0529 2.9173 2.3209", "O 3.2680 1.8868 0.2505", "O 3.3670 1.9440 4.5695", "O 1.6662 0.9620 6.5822"], "static_permittivity_in_r2SCAN_xx_yy_zz": [9.2, 9.1, 17.2], "supercells": {"small": {"atoms": 84, "nearest_image_Å": 9.9}, "main": {"atoms": 168, "nearest_image_Å": 13.2, "matrix": [[-2, -3, 1], [0, 3, -1], [-1, -3, -1]], "k_point": [0.147, 0.187, -0.292]}, "large": {"atoms": 336, "nearest_image_Å": 17.3}}}, "run_times": ["search of many r²SCAN relaxations, four at a time, in the small cell, 6 runs (84 atoms): 1,004 to 1,328 s each on 16 vCPUs (AMD EPYC, Intel Xeon).", "r²SCAN relaxation, in the main cell, 7 runs: 78 to 152 s each on 8 vCPUs (AMD EPYC).", "HSE06 band edges, in the primitive cell (14 atoms): 20 s on 32 vCPUs (AMD EPYC).", "r²SCAN band edges, in the primitive cell, 2 runs (14 atoms): 8 to 75 s each on 32 vCPUs (AMD EPYC).", "HSE06 relaxation, in the main cell, 3 runs: 7 to 8 s each on one H100.", "r²SCAN relaxation, in the large cell: 64 s on 32 vCPUs (AMD EPYC).", "r²SCAN relaxation, in the large cell: 7 s on one H100.", "PBE0 relaxation, in the main cell, 2 runs: 7 s each on one H100.", "PBE0 band edges, in the primitive cell (14 atoms): 19 s on 32 vCPUs (AMD EPYC)."]}